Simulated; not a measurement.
{"material": "amorphous Ge₂₃As₇Se₃₉S₃₁", "nominal_atomic_percent": {"As": 7.0, "Ge": 23.0, "S": 31.0, "Se": 39.0}, "how_its_cells_were_made": "A learned potential (a NEP) cooled 6 melts of about 100 atoms (starting temperature 1200 K) at 0.7 K/ps, under 0.3 GPa, and another, PET-MAD, annealed them. VASP, in r²SCAN+rVV10 without spin, then relaxed each glass's atoms and volume at 0 K. The melts were cooled under a load, which was chosen to bring six trial glasses near their measured densities. So fast a quench leaves more disorder than a real glass has, and the composition may really crystallise or unmix.", "cell": "Number 6 of 6. One cell's values scatter about the glass's.", "atoms_in_the_cell": {"As": 8, "Ge": 23, "S": 31, "Se": 39}, "structure": {"method": "A learned potential's quench, last relaxed in r²SCAN+rVV10 by our DFT code.", "cubic_cell_side_angstrom": 14.438, "positions_angstrom": {"As": [[10.94, 2.8, 0.45], [9.05, 1.69, 1.74], [10.5, 7.54, 5.08], [11.31, 13.88, 4.32], [1.73, 10.17, 5.01], [7.08, 2.98, 0.84], [3.81, 7.84, 7.15], [12.79, 6.69, 12.06]], "Ge": [[0.3, 4.4, 11.32], [3.59, 1.89, 6.59], [0.48, 11.21, 7.91], [0.7, 14.27, 1.64], [3.74, 1.64, 1.31], [9.45, 14.16, 7.27], [11.68, 12.03, 8.92], [4.01, 7.21, 13.98], [5.39, 13.63, 13.89], [6.26, 0.6, 8.34], [9.57, 5.97, 10.82], [0.5, 3.24, 7.86], [9.17, 4.98, 3.16], [2.21, 5.03, 5.74], [2.86, 9.71, 1.85], [6.74, 12.38, 10.86], [6.31, 6.15, 9.88], [10.13, 8.02, 1.71], [12.06, 9.31, 7.96], [0.28, 10.74, 0.82], [11.31, 10.38, 0.36], [8.36, 12.25, 14.0], [2.84, 4.51, 13.89]], "S": [[6.94, 0.15, 10.43], [10.89, 5.93, 1.98], [11.66, 6.24, 10.13], [13.26, 4.64, 12.97], [1.88, 6.52, 14.08], [11.71, 9.46, 2.37], [11.49, 10.04, 10.0], [2.37, 10.96, 0.05], [14.1, 12.35, 2.22], [2.85, 14.29, 2.32], [4.77, 2.29, 8.46], [14.3, 9.05, 7.82], [11.44, 0.26, 6.46], [3.33, 11.0, 3.63], [1.43, 1.4, 7.0], [2.32, 3.39, 1.32], [11.61, 11.17, 6.84], [6.08, 5.67, 7.68], [9.14, 5.75, 5.26], [6.84, 10.95, 0.58], [11.53, 1.27, 13.22], [9.88, 8.84, 14.04], [5.12, 13.37, 7.37], [12.72, 14.17, 13.77], [4.97, 5.2, 13.81], [8.87, 4.1, 9.82], [7.53, 14.31, 13.73], [9.39, 2.82, 3.65], [8.25, 10.83, 8.07], [8.03, 1.47, 7.28], [2.05, 4.87, 7.97]], "Se": [[4.18, 7.01, 10.49], [4.64, 8.59, 12.16], [13.92, 12.78, 9.33], [9.0, 13.88, 4.04], [8.9, 9.37, 4.79], [4.79, 12.13, 12.17], [3.89, 3.57, 4.95], [8.05, 7.71, 10.26], [14.42, 1.18, 3.42], [13.22, 4.17, 6.54], [6.29, 10.87, 9.09], [2.35, 3.38, 11.87], [6.9, 4.05, 10.85], [0.68, 8.85, 2.25], [4.57, 0.01, 5.53], [13.27, 10.38, 13.44], [10.38, 12.52, 0.74], [9.65, 5.78, 13.19], [4.05, 1.08, 13.47], [0.15, 4.54, 4.66], [8.38, 12.3, 6.25], [0.46, 0.34, 13.78], [12.12, 1.55, 3.22], [6.18, 7.73, 6.9], [0.36, 6.66, 10.65], [5.48, 12.42, 1.52], [2.7, 10.96, 8.81], [7.2, 5.16, 1.87], [3.68, 10.3, 6.79], [9.33, 3.47, 13.22], [4.68, 8.27, 1.57], [13.79, 2.78, 9.86], [8.07, 8.31, 2.88], [10.87, 7.36, 7.43], [5.73, 1.78, 2.53], [10.15, 13.69, 9.53], [0.74, 12.19, 5.77], [8.69, 11.4, 11.83], [3.04, 7.13, 4.98]]}}, "density": {"method": "The volume that VASP's r²SCAN+rVV10 gave after the learned potential's quench.", "known_error": "It was about 4% under the measured density in 32 chalcogenide glasses and films.", "g_per_cm3": 3.5}, "thermal_conductivity": {"method": "Calculated by the harmonic theory of Allen and Feldman, in r²SCAN+rVV10 without spin, by our plane-wave PAW DFT code. That relaxed the cell's atoms again at its volume, to 0.003 eV/Å, and found its force constants by perturbation theory, at 300 eV and Γ. They were interpolated to 4×4×4 wavevectors, with the long-ranged forces of the Born charges. A mode's diffusivity sums its couplings to the others by the heat flux, and we gave that sum's delta function a Gaussian's standard deviation of 0.51 meV, which is four spacings of the lower half of the modes. The modes have Bose–Einstein statistics, and the structure is frozen at every temperature. Anharmonicity, the long free paths of sound waves, any electrons' heat and a film's interfaces are left out.", "known_error": "It usually reads low, and it failed its check on changes. For about 35 chalcogenide glasses and films at room temperature, it gave a median of about 0.75 of the measured value, and 0.6 to 1.15 for eight in ten. Most bulk selenides read about 0.7, as did Ge₂Sb₂Te₅, the best-measured film, while one laboratory's films and two Te-rich glasses mostly read high. It followed the changes among bulk Ge–Ga–Se glasses, but among like tellurides it did worse than assuming none. Other temperatures are unchecked, and many such glasses soften or crystallise below 600 K.", "at_300_k_w_per_m_k": 0.142, "along_x_y_and_z_at_300_k_w_per_m_k": [0.173, 0.139, 0.115], "by_temperature_w_per_m_k": {"100 K": 0.123, "150 K": 0.133, "200 K": 0.138, "250 K": 0.141, "300 K": 0.142, "400 K": 0.144, "500 K": 0.145, "600 K": 0.145}}, "dielectric_response": {"method": "Perturbation theory in r²SCAN+rVV10 by our DFT code, on one shifted k-point, with the ions' part from the harmonic modes at Γ. One soft mode can dominate that part in a cell.", "known_error": "These weren't checked against measurements, and defect levels in a quenched cell's gap can inflate them. In 99 chalcogenide cells the electronic constant was a median 6% above that of a method in VASP, and the static one 9%.", "electronic_dielectric_constant": 5.57, "static_dielectric_constant": 7.87, "mean_born_charges_e": {"As": 1.51, "Ge": 2.43, "S": -1.19, "Se": -0.8}}, "run_times": ["r²SCAN+rVV10 relaxation, perturbation theory with a field and Allen–Feldman sums in our DFT code (101 atoms): 928 s on 16 vCPUs (AMD EPYC)."]}